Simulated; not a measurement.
{"material": "amorphous SiO₂/largely crystalline HfO₂ with an oxide layer of 50% Bi and 50% Sn, at 3.6×10¹⁴ cations/cm²", "family": "thinner and thicker dipole layers between amorphous silica and largely crystalline hafnia", "design": {"dopant": "Bi", "codopant": "Sn", "share": 50, "cations": 4}, "added_cations_1e14_per_cm2": {"Bi": 1.81, "Sn": 1.81}, "method": "Learned potentials made this structure. NEP89 quenched the two films, and PET-MAD relaxed them, and then, with every mass set to 25 u, melted the middle of the stack at 5000 K, held it at 3200 K for 4.5 ps, cooled it to 1400 K in 9 ps and then to 100 K, and relaxed it. r²SCAN at 500 eV (PAW, Γ point, dipole correction) then relaxed it for up to 12 steps, towards 0.12 eV/Å. Atoms tagged 0 stayed where the potentials put them, and those tagged 2 moved as one body. The undoped stacks' and crystalline oxides' values were calculated beforehand in the DFT code, with the same PAW files. A threshold shift is the vacuum step of a blank, which is the same stack with a layer of HfO₂, less this stack's. The blank's layer has as many cations as this one. What HSE06 adds to the blank is taken from a blank with eight. No cell was tested for whether bonds still join the silica to the hafnia.", "check_against_measurements": "At this dose the method failed its check. With La, Al and Y, mean shifts from the blank were 0.165 V off, where predicting no shift gives 0.166, though the three came out in the measured order. From the stack with no layer, which wasn't the check's zero, they were 0.05 V off. The measured values were interpolated or scaled from other doses, and the other elements and quantities are unchecked at this one. No measured shift was compared for Bi. No measured shift was compared for Sn.", "limits": "There is no silicon channel, gate metal or fixed charge, and the layer was put at the interface by hand. The potentials have no explicit long-range electrostatics. PET-MAD's energies favour large dipoles more than r²SCAN's do, so it probably exaggerates differences between layers. The slab's free faces can set its gap. The melt's height is fixed by an assumed volume for each oxide, which the added thickness mostly repeats.", "note": "This is one small glass. Its step scatters from glass to glass by 0.6 to 1.2 V, depending on the layer, so only the mean of many is a prediction. A state's shares are as the DFT code divides it among the atoms, and another division would give other shares.", "zero_of_the_shifts": "The blank only adds HfO₂ to HfO₂, which should shift nothing, yet its vacuum step lies 0.21 ± 0.05 V from that of the stack with no layer, for an unknown cause. So the zero of these shifts is unsure by about that much, and those from the blank were mostly more negative than the measured ones. This layer's mean shift is negative from the blank and positive from the stack with no layer, so the calculation doesn't show which way it moves a threshold.", "threshold_shift_of_all_cells_V": {"mean": -0.192, "standard_error": 0.061, "cells": 123, "mean_from_the_stack_with_no_layer": 0.01}, "r2SCAN": {"vacuum_step_hafnia_less_silica_eV": -1.344, "slab_gap_eV": 3.647, "highest_filled_state_shares": {"Si": 0.0, "O": 0.95, "Hf": 0.05, "Bi": 0.0, "Sn": 0.0}, "lowest_empty_state_shares": {"Si": 0.01, "O": 0.45, "Hf": 0.08, "Bi": 0.43, "Sn": 0.03}, "threshold_shift_V": 0.163, "largest_force_left_eV_per_angstrom": 0.063, "dopants": {"Bi": {"effective_coordination_number": 3.39, "oxygen_bond_angstrom": 2.153, "share_of_its_oxygens_on_Si": 0.17, "share_of_its_oxygens_on_Hf": 1.0}, "Sn": {"effective_coordination_number": 4.93, "oxygen_bond_angstrom": 2.02, "share_of_its_oxygens_on_Si": 0.22, "share_of_its_oxygens_on_Hf": 0.78}}, "Si_O_Si_bridges": 43, "oxygens_on_one_Si": 10, "O_O_bonds": 0}, "structure_from_the_learned_potentials": {"cell_angstrom": [10.5, 10.5, 28.0], "elements": "Si O O O O O O O O O Si Si O Si O O O O O Si O O Si Si Si O O Si O O O O O Si Si Si Si O O O Si O Si O O Si O Si O O O O O O O Si Si O O Si O Si Si O O Si O O O O O Si Hf Hf O Hf Hf O O O Hf O Hf O O O O O O O O O O O Hf Hf O O O O O O O O O O O Hf O O O Hf O Hf Hf O Hf O O Hf O Hf Hf O O Hf O O Hf O O Hf Hf O Hf O O O Hf O Hf O O Hf Bi O O O O O Sn Bi O Sn O", "tags": "01001000000011111010000110011010001111010101011010101011001001100001111011121212221222222221112211222112122112121211121212221112211121211112122111111111111", "positions_angstrom": [[1.001, 0.464, 6.262], [0.911, 9.3, 9.924], [0.733, 9.462, 5.636], [10.414, 1.648, 5.921], [2.815, 8.57, 11.658], [9.079, 9.995, 8.6], [3.467, 5.588, 7.475], [7.79, 6.24, 5.274], [2.524, 7.428, 5.649], [0.857, 7.606, 7.587], [3.625, 1.691, 6.726], [9.263, 5.832, 5.857], [6.487, 1.747, 12.473], [4.221, 9.417, 11.674], [7.577, 4.04, 12.228], [8.848, 10.288, 12.764], [7.37, 6.623, 11.633], [1.061, 4.887, 7.824], [0.965, 10.366, 12.391], [0.24, 6.236, 8.217], [2.949, 3.075, 7.213], [9.174, 3.035, 7.954], [0.988, 7.881, 5.985], [8.175, 5.25, 11.332], [3.945, 3.174, 10.616], [4.939, 6.402, 5.326], [7.831, 2.153, 5.896], [10.038, 0.72, 12.088], [0.424, 6.333, 9.838], [4.55, 7.909, 7.407], [3.039, 2.649, 11.798], [6.599, 3.22, 7.954], [0.977, 0.293, 7.868], [2.572, 4.368, 8.087], [6.602, 2.98, 11.444], [0.035, 10.439, 9.172], [0.485, 6.249, 11.48], [7.451, 8.976, 10.433], [10.41, 6.859, 5.265], [5.438, 8.391, 12.065], [3.802, 6.824, 6.442], [7.507, 2.433, 10.186], [9.294, 2.764, 6.33], [8.134, 4.816, 9.739], [5.089, 1.95, 6.058], [6.476, 7.785, 10.977], [3.035, 4.061, 9.602], [7.906, 3.385, 8.931], [5.297, 3.931, 11.158], [3.947, 0.714, 7.96], [4.51, 2.909, 14.438], [9.305, 6.053, 7.481], [10.146, 0.932, 10.448], [6.349, 5.993, 7.436], [1.715, 5.567, 12.269], [5.525, 2.953, 15.662], [7.565, 9.588, 8.93], [6.233, 4.165, 5.5], [0.371, 7.808, 12.02], [6.339, 5.727, 5.83], [6.504, 0.295, 8.704], [4.963, 0.555, 9.178], [1.288, 9.022, 11.458], [2.498, 0.951, 5.815], [7.126, 8.416, 7.911], [6.422, 2.822, 6.367], [9.533, 4.225, 5.605], [9.653, 5.464, 11.897], [5.666, 7.158, 9.72], [4.765, 1.934, 9.955], [4.51, 9.845, 10.134], [5.906, 7.376, 8.142], [1.716, 2.67, 18.64], [8.753, 2.853, 18.578], [8.6, 9.259, 16.999], [8.819, 7.05, 22.307], [5.398, 8.215, 18.62], [1.816, 8.304, 20.722], [9.693, 2.071, 12.894], [1.819, 0.33, 20.917], [3.568, 9.717, 21.206], [5.318, 8.305, 20.724], [10.496, 5.124, 17.05], [0.072, 5.9, 22.73], [3.568, 3.094, 22.677], [8.819, 5.578, 20.92], [0.068, 8.34, 22.679], [5.317, 3.054, 20.721], [7.064, 3.092, 22.676], [7.068, 8.343, 22.682], [3.57, 0.654, 22.731], [3.153, 5.761, 15.255], [3.619, 4.281, 19.028], [0.238, 5.616, 15.126], [3.569, 4.465, 21.206], [0.068, 9.715, 21.208], [0.086, 4.133, 19.072], [5.327, 9.54, 17.075], [0.069, 3.092, 22.675], [7.068, 0.653, 22.735], [1.819, 3.055, 20.721], [6.898, 7.012, 18.417], [1.806, 3.848, 17.008], [3.569, 5.903, 22.733], [3.925, 7.011, 18.084], [8.818, 8.305, 20.724], [5.32, 0.329, 20.916], [7.907, 1.726, 13.815], [8.85, 1.29, 17.077], [5.317, 5.579, 20.917], [2.173, 9.056, 16.907], [7.068, 9.715, 21.21], [3.536, 9.462, 19.052], [1.82, 7.05, 22.304], [5.398, 3.03, 18.642], [1.696, 1.07, 17.281], [7.07, 0.248, 17.235], [8.818, 0.328, 20.921], [9.632, 6.766, 17.637], [5.319, 1.8, 22.304], [7.076, 9.57, 19.059], [8.818, 1.801, 22.306], [5.318, 7.05, 22.306], [7.067, 5.904, 22.73], [3.685, 1.738, 18.666], [3.605, 0.279, 17.27], [10.461, 1.581, 18.946], [0.069, 0.653, 22.731], [1.82, 1.802, 22.304], [0.148, 9.198, 18.924], [0.096, 9.934, 15.321], [10.431, 0.14, 17.447], [7.067, 4.466, 21.206], [7.492, 0.148, 15.037], [0.07, 4.466, 21.205], [1.61, 6.263, 17.906], [6.939, 1.674, 18.658], [7.049, 4.13, 19.136], [8.581, 7.992, 18.609], [1.821, 5.58, 20.914], [2.002, 8.023, 18.606], [3.564, 8.344, 22.676], [8.818, 3.054, 20.722], [3.194, 1.777, 13.58], [8.78, 9.028, 14.606], [5.35, 1.595, 16.634], [3.997, 0.093, 12.7], [3.101, 0.326, 15.188], [8.971, 3.924, 16.989], [1.701, 2.917, 14.159], [1.742, 4.855, 14.16], [2.017, 9.088, 14.817], [5.101, 4.091, 16.8], [3.305, 5.268, 17.204], [7.036, 2.951, 15.119]]}, "structure_after_r2SCAN": {"cell_angstrom": [10.5, 10.5, 28.0], "elements": "Si O O O O O O O O O Si Si O Si O O O O O Si O O Si Si Si O O Si O O O O O Si Si Si Si O O O Si O Si O O Si O Si O O O O O O O Si Si O O Si O Si Si O O Si O O O O O Si Hf Hf O Hf Hf O O O Hf O Hf O O O O O O O O O O O Hf Hf O O O O O O O O O O O Hf O O O Hf O Hf Hf O Hf O O Hf O Hf Hf O O Hf O O Hf O O Hf Hf O Hf O O O Hf O Hf O O Hf Bi O O O O O Sn Bi O Sn O", "tags": "01001000000011111010000110011010001111010101011010101011001001100001111011121212221222222221112211222112122112121211121212221112211121211112122111111111111", "positions_angstrom": [[1.001, 0.464, 6.262], [0.864, 9.239, 9.892], [0.733, 9.462, 5.636], [10.414, 1.648, 5.921], [2.823, 8.508, 11.567], [9.079, 9.995, 8.6], [3.467, 5.588, 7.475], [7.79, 6.24, 5.274], [2.524, 7.428, 5.649], [0.857, 7.606, 7.587], [3.625, 1.691, 6.726], [9.263, 5.832, 5.857], [6.52, 1.691, 12.429], [4.223, 9.367, 11.604], [7.582, 4.008, 12.22], [8.917, 10.29, 12.68], [7.389, 6.605, 11.64], [1.061, 4.887, 7.824], [1.022, 10.338, 12.327], [0.24, 6.236, 8.217], [2.949, 3.075, 7.213], [9.174, 3.035, 7.954], [0.988, 7.881, 5.985], [8.184, 5.225, 11.338], [3.952, 3.156, 10.592], [4.939, 6.402, 5.326], [7.831, 2.153, 5.896], [10.112, 0.724, 12.029], [0.395, 6.339, 9.831], [4.55, 7.909, 7.407], [3.004, 2.606, 11.727], [6.599, 3.22, 7.954], [0.977, 0.293, 7.868], [2.572, 4.368, 8.087], [6.604, 2.949, 11.428], [0.04, 10.423, 9.153], [0.493, 6.213, 11.462], [7.457, 8.956, 10.427], [10.41, 6.859, 5.265], [5.436, 8.36, 12.04], [3.802, 6.824, 6.442], [7.522, 2.42, 10.174], [9.294, 2.764, 6.33], [8.133, 4.811, 9.741], [5.089, 1.95, 6.058], [6.491, 7.756, 10.969], [3.059, 4.068, 9.59], [7.906, 3.385, 8.931], [5.295, 3.901, 11.166], [3.947, 0.714, 7.96], [4.535, 2.896, 14.279], [9.305, 6.053, 7.481], [10.221, 0.952, 10.398], [6.349, 5.993, 7.436], [1.751, 5.514, 12.178], [5.552, 2.916, 15.502], [7.565, 9.588, 8.93], [6.233, 4.165, 5.5], [0.395, 7.772, 12.026], [6.339, 5.727, 5.83], [6.504, 0.295, 8.704], [4.967, 0.542, 9.166], [1.297, 8.975, 11.409], [2.498, 0.951, 5.815], [7.126, 8.416, 7.911], [6.422, 2.822, 6.367], [9.533, 4.225, 5.605], [9.666, 5.433, 11.898], [5.685, 7.126, 9.715], [4.786, 1.917, 9.95], [4.523, 9.792, 10.07], [5.906, 7.376, 8.142], [1.784, 2.649, 18.463], [8.812, 2.827, 18.389], [8.654, 9.228, 16.817], [8.885, 7.007, 22.133], [5.465, 8.189, 18.447], [1.881, 8.261, 20.548], [9.767, 2.078, 12.821], [1.884, 0.286, 20.743], [3.634, 9.673, 21.032], [5.383, 8.261, 20.55], [10.56, 5.12, 16.906], [0.137, 5.857, 22.556], [3.633, 3.05, 22.503], [8.884, 5.534, 20.747], [0.134, 8.297, 22.505], [5.382, 3.01, 20.547], [7.13, 3.049, 22.503], [7.133, 8.299, 22.508], [3.635, 0.61, 22.557], [3.237, 5.732, 15.099], [3.677, 4.249, 18.863], [0.317, 5.629, 14.979], [3.634, 4.422, 21.032], [0.134, 9.672, 21.035], [0.151, 4.107, 18.894], [5.383, 9.513, 16.906], [0.134, 3.048, 22.501], [7.133, 0.61, 22.562], [1.884, 3.012, 20.547], [6.97, 6.996, 18.235], [1.874, 3.841, 16.84], [3.634, 5.859, 22.559], [3.991, 6.99, 17.908], [8.883, 8.261, 20.55], [5.386, 0.286, 20.743], [7.978, 1.681, 13.724], [8.918, 1.262, 16.887], [5.383, 5.536, 20.744], [2.201, 9.041, 16.761], [7.133, 9.672, 21.037], [3.599, 9.422, 18.884], [1.885, 7.006, 22.13], [5.456, 2.998, 18.475], [1.759, 1.072, 17.102], [7.116, 0.218, 17.048], [8.883, 0.285, 20.748], [9.731, 6.79, 17.46], [5.384, 1.757, 22.13], [7.138, 9.55, 18.881], [8.884, 1.757, 22.132], [5.383, 7.007, 22.133], [7.132, 5.86, 22.557], [3.74, 1.7, 18.511], [3.657, 0.245, 17.116], [10.524, 1.554, 18.768], [0.134, 0.609, 22.557], [1.885, 1.758, 22.13], [0.208, 9.188, 18.761], [0.159, 9.854, 15.161], [10.506, 0.127, 17.274], [7.132, 4.423, 21.032], [7.52, 0.079, 14.893], [0.135, 4.422, 21.031], [1.69, 6.238, 17.756], [6.99, 1.65, 18.451], [7.106, 4.094, 18.96], [8.642, 7.974, 18.441], [1.886, 5.536, 20.74], [2.048, 8.001, 18.45], [3.63, 8.3, 22.502], [8.883, 3.011, 20.548], [3.195, 1.732, 13.5], [8.829, 8.955, 14.49], [5.361, 1.554, 16.455], [3.983, 0.064, 12.593], [3.14, 0.261, 15.045], [9.033, 3.923, 16.822], [1.704, 2.866, 14.105], [1.813, 4.802, 14.056], [2.073, 9.001, 14.672], [5.143, 4.055, 16.636], [3.379, 5.25, 17.046], [7.074, 2.896, 15.009]]}, "run_times": ["melt and quench of 2 cells with the learned potential PET-MAD, 64 runs (155 atoms): 1,879 to 5,284 s each on 4 vCPUs (AMD EPYC, Intel Xeon).", "r²SCAN relaxation, 128 runs (155 atoms): 81 to 1,087 s each on 16 vCPUs (AMD EPYC, Intel Xeon).", "HSE06 single point, 4 runs (155 atoms): 502 to 830 s each on 16 vCPUs (AMD EPYC, Intel Xeon)."]}